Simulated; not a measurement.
{"series": "Permittivity and gap: perovskite AZrO₃, as a (001) film at −1% biaxial strain", "what_changes": "A", "about": "These values are gathered from the members' own records, and the series may have further members that aren't given here. A pair of members is compared in the methods that have both. The methods disagree on it if two put it in opposite orders, each by more than any stated margin, and it's otherwise too close to tell if one is within that margin. Signs are counted likewise. A percentage is null where the mean size is within the margin. Agreement between methods doesn't show that they're right.", "quantities": [{"quantity": "1000 over the static permittivity normal to the film", "methods_and_checks": ["DFT in VASP at 0 K, in small ordered cells, from structures that the learned potential PET-MAD proposed. Each functional has its own relaxations. A ferroelectric cell's permittivity is that of one frozen domain. So a dopant or strain that makes it more polar can lower it here, and yet raise it at room temperature, by bringing the Curie point nearer. No such permittivity has a check against measurements. Of the checks against measurements that bear on such cells, r²SCAN+rVV10 passed 2 and missed 1, as the members' records say."], "members": [{"member": "Ba", "r²SCAN+rVV10": 19.8, "PBEsol": 18.3, "LDA": 21.0}, {"member": "Ca", "r²SCAN+rVV10": 31.7, "PBEsol": 29.3, "LDA": 32.8}, {"member": "Sr", "r²SCAN+rVV10": 27.3, "PBEsol": 25.3, "LDA": 28.9}], "agreement": {"margin": 0.4, "all methods": {"on_each_member's_sign": {"agree": 3, "disagree": 0}, "on_each_pair's_order": {"agree": 3, "disagree": 0}}, "PBEsol against r²SCAN+rVV10": {"on_each_member's_sign": {"agree": 3, "disagree": 0}, "on_each_pair's_order": {"agree": 3, "disagree": 0}, "mean_difference": -1.97, "mean_absolute_difference_as_percent_of_the_mean_size": 7.5, "mean_absolute_difference_in_changes_between_members_as_percent_of_their_mean_size": 7.6}, "LDA against r²SCAN+rVV10": {"on_each_member's_sign": {"agree": 3, "disagree": 0}, "on_each_pair's_order": {"agree": 3, "disagree": 0}, "mean_difference": 1.3, "mean_absolute_difference_as_percent_of_the_mean_size": 4.9, "mean_absolute_difference_in_changes_between_members_as_percent_of_their_mean_size": 4.2}}}, {"quantity": "1000 over the mean static permittivity", "methods_and_checks": ["DFT in VASP at 0 K, in small ordered cells, from structures that the learned potential PET-MAD proposed. Each functional has its own relaxations. A ferroelectric cell's permittivity is that of one frozen domain. So a dopant or strain that makes it more polar can lower it here, and yet raise it at room temperature, by bringing the Curie point nearer. No such permittivity has a check against measurements. Of the checks against measurements that bear on such cells, r²SCAN+rVV10 passed 2 and missed 1, as the members' records say."], "members": [{"member": "Ba", "r²SCAN+rVV10": 23.5, "PBEsol": 20.8, "LDA": 23.5}, {"member": "Ca", "r²SCAN+rVV10": 29.9, "PBEsol": 27.2, "LDA": 29.7}, {"member": "Sr", "r²SCAN+rVV10": 30.8, "PBEsol": 28.5, "LDA": 32.0}], "agreement": {"margin": 0.4, "all methods": {"on_each_member's_sign": {"agree": 3, "disagree": 0}, "on_each_pair's_order": {"agree": 3, "disagree": 0}}, "PBEsol against r²SCAN+rVV10": {"on_each_member's_sign": {"agree": 3, "disagree": 0}, "on_each_pair's_order": {"agree": 3, "disagree": 0}, "mean_difference": -2.57, "mean_absolute_difference_as_percent_of_the_mean_size": 9.1, "mean_absolute_difference_in_changes_between_members_as_percent_of_their_mean_size": 5.5}, "LDA against r²SCAN+rVV10": {"on_each_member's_sign": {"agree": 3, "disagree": 0}, "on_each_pair's_order": {"agree": 3, "disagree": 0}, "mean_difference": 0.333, "mean_absolute_difference_as_percent_of_the_mean_size": 1.7, "mean_absolute_difference_in_changes_between_members_as_percent_of_their_mean_size": 19.2}}}, {"quantity": "the permittivity between fields of ±1 MV/cm normal to the film", "methods_and_checks": ["DFT in VASP at 0 K, in small ordered cells, from structures that the learned potential PET-MAD proposed. Each functional has its own relaxations. For such cells it has no check against measurements."], "members": [{"member": "Ba", "r²SCAN+rVV10": 50.1, "PBEsol": 54.2, "LDA": 47.6}, {"member": "Ca", "r²SCAN+rVV10": 31.4, "PBEsol": 34.3, "LDA": 30.4}, {"member": "Sr", "r²SCAN+rVV10": 36.4, "PBEsol": 39.6, "LDA": 34.5}], "agreement": {"margin": 1.4, "all methods": {"on_each_member's_sign": {"agree": 3, "disagree": 0}, "on_each_pair's_order": {"agree": 3, "disagree": 0}}, "PBEsol against r²SCAN+rVV10": {"on_each_member's_sign": {"agree": 3, "disagree": 0}, "on_each_pair's_order": {"agree": 3, "disagree": 0}, "mean_difference": 3.4, "mean_absolute_difference_as_percent_of_the_mean_size": 8.7, "mean_absolute_difference_in_changes_between_members_as_percent_of_their_mean_size": 6.4}, "LDA against r²SCAN+rVV10": {"on_each_member's_sign": {"agree": 3, "disagree": 0}, "on_each_pair's_order": {"agree": 3, "disagree": 0}, "mean_difference": -1.8, "mean_absolute_difference_as_percent_of_the_mean_size": 4.6, "mean_absolute_difference_in_changes_between_members_as_percent_of_their_mean_size": 8.0}}}, {"quantity": "the gap, in eV", "methods_and_checks": ["DFT in VASP at 0 K, in small ordered cells, from structures that the learned potential PET-MAD proposed. Each functional has its own relaxations, but for the hybrids and any G₀W₀, which are on the r²SCAN+rVV10 structures. Of the checks against measurements that bear on such cells, HSE06 passed 1 and missed none, as the members' records say."], "members": [{"member": "Ba", "r²SCAN+rVV10": 3.8, "PBEsol": 3.27, "LDA": 3.3, "HSE06": 4.81, "dielectric-dependent hybrid": 5.12}, {"member": "Ca", "r²SCAN+rVV10": 4.58, "PBEsol": 4.01, "LDA": 4.03, "HSE06": 5.69, "dielectric-dependent hybrid": 6.09}, {"member": "Sr", "r²SCAN+rVV10": 4.32, "PBEsol": 3.78, "LDA": 3.82, "HSE06": 5.39, "dielectric-dependent hybrid": 5.81}], "agreement": {"margin": 0.02, "all methods": {"on_each_member's_sign": {"agree": 3, "disagree": 0}, "on_each_pair's_order": {"agree": 3, "disagree": 0}}, "PBEsol against r²SCAN+rVV10": {"on_each_member's_sign": {"agree": 3, "disagree": 0}, "on_each_pair's_order": {"agree": 3, "disagree": 0}, "mean_difference": -0.547, "mean_absolute_difference_as_percent_of_the_mean_size": 12.9, "mean_absolute_difference_in_changes_between_members_as_percent_of_their_mean_size": 5.1}, "LDA against r²SCAN+rVV10": {"on_each_member's_sign": {"agree": 3, "disagree": 0}, "on_each_pair's_order": {"agree": 3, "disagree": 0}, "mean_difference": -0.517, "mean_absolute_difference_as_percent_of_the_mean_size": 12.2, "mean_absolute_difference_in_changes_between_members_as_percent_of_their_mean_size": 6.4}, "HSE06 against r²SCAN+rVV10": {"on_each_member's_sign": {"agree": 3, "disagree": 0}, "on_each_pair's_order": {"agree": 3, "disagree": 0}, "mean_difference": 1.06, "mean_absolute_difference_as_percent_of_the_mean_size": 25.1, "mean_absolute_difference_in_changes_between_members_as_percent_of_their_mean_size": 12.8}, "dielectric-dependent hybrid against r²SCAN+rVV10": {"on_each_member's_sign": {"agree": 3, "disagree": 0}, "on_each_pair's_order": {"agree": 3, "disagree": 0}, "mean_difference": 1.44, "mean_absolute_difference_as_percent_of_the_mean_size": 34.0, "mean_absolute_difference_in_changes_between_members_as_percent_of_their_mean_size": 24.4}}}]}